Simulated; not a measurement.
{"formula": "Mo3Te2Se4", "space_group": "P-6m2", "property": "spin–orbit splittings at the band edges", "method": {"name": "r²SCAN with spin–orbit coupling", "program": "dft", "known_error": "In our tests on 11 semiconductors with no atom heavier than tellurium, r²SCAN's split-off energies were typically 5% under the measured ones (in Carrier and Wei, arXiv:cond-mat/0403409), while its gaps are usually too narrow, and its spin splittings have had only one test against measurement (Sakano et al., arXiv:1205.3005)."}, "notes": ["The bands, and so the gap, were made self-consistent with spin–orbit coupling, with no atom moved.", "The remaining notes are on the crystal's structure and ground state.", "Without spin–orbit coupling, a narrow gap in r²SCAN+rVV10 of a compound of Sb, Te, Hg or Tl can be too wide as well as too narrow."], "values": {"r²SCAN_gap_without_the_coupling_eV": 0.63, "r²SCAN_gap_with_the_coupling_eV": 0.56, "valence_top_at": "H", "conduction_bottom_at": "H", "valence_spin_splitting_meV": 200, "conduction_spin_splitting_meV": 18}, "structure": {"cell": {"a": 3.379, "c": 20.831}, "sites": [["Mo", "1a", 0, 0, 0], ["Mo", "2h", "1/3", "2/3", 0.3294], ["Te", "2h", "1/3", "2/3", 0.0892], ["Se", "2g", 0, 0, 0.251], ["Se", "2g", 0, 0, 0.4078]], "relaxed_in": "r²SCAN+rVV10", "starting_structure": "a calculated one from the Alexandria database"}, "ground_state": {"method": "r²SCAN+rVV10", "program": "dft", "energy_above_hull_meV_per_atom": 37, "magnetic_order": "none"}, "notes_on_the_results": {"notes": ["Without the coupling, neither edge is a threefold level that lies clear of the other bands, so no split-off energy is given.", "Spins at the valence edge: the band's two branches lie 201 meV apart, with their spins along [0 0 1]. The edge is a valley away from the k-points at which time reversal makes them meet, so it has no linear coefficient. Of such points the band comes nearest to the edge at L, 60 meV lower, near which its branches part by 2αk, with α of 0.81 eV Å along [0 1 0] and next to nothing across it.", "Spins at the conduction edge: the next level's spin isn't opposed to the edge's. The edge and the nearest level with an opposed spin lie 18 meV apart, with their spins along [0 0 1]. The edge is a valley away from the k-points at which time reversal makes them meet, so it has no linear coefficient."]}, "run_times": {"this_property": ["r²SCAN single point, 2 runs (9 atoms): 12 s (98 k-points) and 17 s (242 k-points) on 4 vCPUs (AMD EPYC).", "r²SCAN single point with band energies, 3 runs (9 atoms, 162 k-points): from 18 s (bands at 12 k-points) to 28 s (bands at 80 k-points) on 4 vCPUs (AMD EPYC), summing to 69 s.", "r²SCAN+SOC single point with band energies (9 atoms, 128 k-points, with a search for the band edges over many further k-points): 35 s on 16 vCPUs (AMD EPYC).", "Together these used 16 vCPU-minutes."]}}